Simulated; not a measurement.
{"formula": "C13H10BrN3O3", "space_group": "P-1", "property": "Bader charges", "method": {"name": "r²SCAN+rVV10, with Bader's analysis of the density", "program": "our DFT code", "known_error": "In our tests on over 100 crystals, our DFT code's and VASP's mean charges of an element differed by 0.01 e in the median, and by about 0.3 e at most, in perchlorates, where our DFT code's match a calculation with all the electrons."}, "notes": ["Sites are numbered by element in the order of the structure's list, and are given only where an element's atoms differ by 0.05 e or more.", "A Bader charge is not an oxidation state: in a salt it's usually smaller, and in an alloy it also counts how the atoms share the space.", "Our own script averages the atoms' charges, and gives any maximum of the density on a bond between two like atoms of a non-metal or metalloid to those atoms.", "The remaining notes are on the crystal's structure and ground state.", "In a crystal of molecules, the gap in r²SCAN+rVV10 was typically 35 to 45% narrower than by G₀W₀ in our tests."], "structure": {"cell": {"a": 5.935, "b": 7.117, "c": 15.697, "alpha": 78.83, "beta": 80.92, "gamma": 65.12}, "sites": [["C", "2i", 0.0089, 0.2796, 0.455], ["C", "2i", 0.0089, 0.2105, 0.8795], ["C", "2i", 0.0444, 0.789, 0.4514], ["C", "2i", 0.0895, 0.0648, 0.6928], ["C", "2i", 0.1197, 0.4739, 0.8106], ["C", "2i", 0.1458, 0.1158, 0.6049], ["C", "2i", 0.1569, 0.8937, 0.2746], ["C", "2i", 0.2204, 0.9543, 0.1808], ["C", "2i", 0.2391, 0.3049, 0.9523], ["C", "2i", 0.2429, 0.4556, 0.8819], ["C", "2i", 0.2897, 0.7541, 0.4195], ["C", "2i", 0.3142, 0.3233, 0.3472], ["C", "2i", 0.3453, 0.8077, 0.3314], ["H", "2i", 0.128, 1.0023, 0.0565], ["H", "2i", 0.1152, 0.5875, 0.7528], ["H", "2i", 0.1815, 0.4797, 0.3248], ["H", "2i", 0.2368, -0.0073, 0.7365], ["H", "2i", 0.3368, 0.0823, 0.5792], ["H", "2i", 0.318, 0.2145, 0.306], ["H", "2i", 0.3315, 0.2797, 1.0105], ["H", "2i", 0.436, 0.6817, 0.4637], ["H", "2i", 0.4985, 0.3207, 0.3473], ["H", "2i", 0.5361, 0.7777, 0.3061], ["O", "2i", 0.1442, 0.649, 0.5986], ["O", "2i", 0.246, 0.2575, 0.4366], ["O", "2i", 0.3587, 0.0475, 0.159], ["N", "2i", 0.0019, 0.3521, 0.8097], ["N", "2i", 0.1156, 0.917, 0.1172], ["N", "2i", 0.122, 0.1818, 0.9513], ["Br", "2i", 0.4087, 0.6314, 0.88]], "relaxed_in": "r²SCAN+rVV10", "starting_structure": "a measured one from the Crystallography Open Database"}, "values": {"mean_charges_e": {"C": 0.48, "H": 0.13, "O": -1.2, "N": -1.3, "Br": -0.02}, "charges_of_unlike_sites_e": {"C1": 1.63, "C2": 1.64, "C3": -0.02, "C4": -0.01, "C5": 0.63, "C6": -0.01, "C7": -0.02, "C8": 1.48, "C9": 0.61, "C10": -0.1, "C11": -0.01, "C12": 0.39, "C13": -0.02, "H1": 0.51, "H2": 0.13, "H3": 0.09, "H4": 0.07, "H5": 0.09, "H6": 0.05, "H7": 0.12, "H8": 0.1, "H9": 0.08, "H10": 0.08, "O1": -1.23, "O2": -1.16, "O3": -1.21, "N1": -1.28, "N2": -1.34, "N3": -1.28}, "mean_basin_volumes_Å3": {"C": 8.8, "H": 5.4, "O": 16.5, "N": 14.1, "Br": 32.8}}, "ground_state": {"method": "r²SCAN+rVV10", "program": "our DFT code", "energy_above_hull_meV_per_atom": 274, "magnetic_order": "none"}, "notes_on_the_results": {"notes": ["The remaining notes are on the crystal's structure and ground state.", "Its volume ends 7% smaller than in the measured structure from which it began. The calculation leaves out thermal and zero-point expansion."]}, "run_times": {"this_property": ["Our DFT code, r²SCAN+rVV10 single point with Bader charges (60 atoms, 84 k-points): 43 s on 16 vCPUs (Intel Xeon)."]}}